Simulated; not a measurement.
{"property": "core-level binding energies and their shifts (XPS)", "surface": "bare β-Si₃N₄(0001)", "species": "SiF4 (silicon tetrafluoride), after a reaction on the surface. It is split into F3Si (bonded to the surface's N and Si) and F (bonded to the surface's Si). Within the adsorbate 1 Si–F bond opened.", "structure_from": "r²SCAN+rVV10 in our DFT code relaxed it, after a search with a learned potential. That search was for the whole adsorbate and met this product on the way, so other products may lie lower, and the barrier to it wasn't calculated. In that functional it lies at -4.08 eV from the clean slab and the free adsorbate.", "series": ["Core levels of the products of the adsorption of the compounds SiX4 on bare β-Si₃N₄(0001), changing the ligands", "Core levels of the products of the adsorption of SiF4 on β-Si₃N₄(0001), changing how the surface is ended"], "slab": "The slab was cut from the bulk crystal, with five atomic planes. Its lowest layers are held at the bulk's places, and their cut bonds are capped with H. Its top was annealed with the learned potential PET-MAD-S 1.6, and r²SCAN+rVV10 then chose among several forms. Here its cell has 46 Si, 60 N, 18 H and 4 F in all, on 1.50 nm², which makes 0.67 of the added species per nm². This is the cleaved face, whose threefold Si and twofold N atoms have states in the gap. The crystal's own narrow channels run straight through the slab, to its held back. The clean face is metastable, as a rearranged form of a slab of 123 atoms lies about 1.5 eV lower in r²SCAN+rVV10.", "definition": "A binding energy is the energy that takes one electron out of that atom's core shell, with the other electrons relaxed and the nuclei held, as in the main line of an X-ray photoelectron spectrum (XPS). It counts from the clean face's vacuum level, with the substrate's own lines held where they are on the clean face, as spectra are aligned in practice. A measured spectrum counts from the sample's Fermi level, and so lies several eV lower, so it's the distances between the lines here, the substrate's included, that compare with one. A shift is this line less the other, so that a positive one is a higher binding energy. Its initial-state part is the change in the depth of the shell's Kohn–Sham level without a hole, and its final-state part is the rest, which is negative where the hole is better screened. Satellites, multiplets and vibrations are left out.", "method": "Plane-wave PAW DFT in VASP 6.6.1, in r²SCAN, HSE06 and PBEsol, all on that one structure, with a cutoff of 450 eV, real-space projectors, Gaussian smearing of 0.05 eV, the Γ point, and the Coulomb kernel cut off across the vacuum. The PAW files are Si_GW, N_GW, H and F. Each energy is the difference of two self-consistent total energies, with and without the hole (ΔSCF). The hole is spherical and has no spin, and the rest of the core is frozen. The runs have no spin. The electron leaves the slab. Our own classical correction turns the thin slab, with a hole in every cell, into a thick solid with one hole. It treats the hole as a charge in a layered dielectric (after Komsa and Pasquarello, Phys. Rev. Lett. 110, 095505, 2013), whose permittivity is the slab's own answer to a field in r²SCAN. With a hole the bands' fillings are held, with few or no empty bands, so VASP's warnings of too few bands and of their order are expected. The energy is minimised until a step gains under 3 meV, or for at most 16 steps (twice, if those still gain over 30), in PBEsol from the ground state's orbitals, and then in each other functional from the last one's. That aims at the state which grows out of the ground state, though where the hole pulls an empty level down, electrons can drift into it. Charges are Bader's, from critic2, and count the hole's own. They're only a rough guide to a shift, since a hole makes its atom's basin swell, and the border between two atoms of one element moves easily. So a species' gain of Bader electrons overstates what the hole draws from the slab, most of all where its atom is bonded to the surface. A bond here is a distance within about 0.4 Å of the sum of two covalent radii.", "scale": "The calculation gives only differences, so each functional is made to match one measured line of each element, which no shift depends on: Si 2p3/2 at 107.1 eV in SiH4 gas (our estimate from the 107.3 eV that Ozaki et al., 2016 give for Si 2p, which we take for the doublet's centre); F 1s at 694.31 eV in HF gas (as given by Beach, 1985); N 1s at 405.52 eV in NH3 gas (as given by Jana and Herbert, 2023).", "known_errors": "Our lab check was on OH, water and small molecules on oxides, half of them on TiO₂. r²SCAN missed 14 measured shifts between two lines of one element in one sample by 0.30 eV on average, or 11% of their mean size (HSE06 by 0.31 eV and PBEsol by 0.29 eV), and by 1.1 at most, and had the right sign in 14 of the 14 of 0.2 eV or more. It missed 4 distances between lines of unlike elements by 0.34 eV on average, or 0.16% (HSE06 by 0.26 eV and PBEsol by 0.53 eV), and by 0.5 at most. That met our own marks. It had no case like this one, with such a species on this sort of substrate, so these values' errors may be larger. On the molecules by which we chose the PAW files, r²SCAN's shifts differed on average from those of all-electron PySCF, whose whole core relaxes, by 0.18 eV for Si (7%; 6 molecules; 0.11 eV in the final-state part alone), 0.03 eV for F (3%; 8 molecules; 0.01 eV in the final-state part alone) and 0.04 eV for N (1%; 8 molecules; 0.02 eV in the final-state part alone). In tests on a few insulators and semiconductors, a line moved by 0.03 eV on average and 0.16 at most with the holes twice as far apart, at the same coverage (21 holes, in PBEsol); by 0.03 eV on average and 0.10 at most with a thicker slab (9 holes, in PBEsol); by 0.01 eV on average and 0.08 at most with a finer k-mesh (15 holes, in PBEsol); by 0.03 eV on average and 0.13 at most with a cutoff of 600 eV and exact projectors (9 holes, in r²SCAN). Between our thin slabs of one compound, the distance of the substrate's own lines from each other varies by up to about 0.4 eV (0.7 in SrTiO₃). No shift of a surface species from a free molecule was checked against measurements, and such a one also has the error of the face's vacuum level. The lines are for this coverage, and include the field of the species in the other cells. In three PBEsol tests outside metals, a quarter of the coverage moved a line by 0.14 to 0.37 eV, or 14 to 27% of the species' change to the vacuum level. A line also depends on its structure: bonds 0.02 Å shorter moved one molecule's Hf 4f by 0.22 eV.", "substrate": {"about": "Its own lines are of a hole on one atom near the clean slab's middle, which is only 3 Å under its outermost atoms, moved by their initial-state shifts to the mean of that element's atoms there.", "binding_energy_eV": {"Si 2p3/2": {"r²SCAN": 106.81, "HSE06": 106.81, "PBEsol": 106.73}, "N 1s": {"r²SCAN": 402.64, "HSE06": 402.66, "PBEsol": 402.81}}, "standard_deviation_of_those_atoms'_levels_in_r²SCAN_eV": {"Si": 0.15, "N": 0.25}, "electronic_permittivity_in_the_slab's_middle_in_r²SCAN": 4.3, "change_of_the_vacuum_level_from_the_clean_face's_in_r²SCAN_eV": -0.01}, "lines": [{"line": "Si 2p3/2", "atom": "Si1", "which_is": "Si in F3Si, bonded to 3 F, and to N of the surface", "atoms_like_it_with_itself": 1, "bond_lengths_ang": {"F": [1.55, 1.55, 1.68], "surface N": [1.67]}, "height_over_the_clean_face's_outermost_heavy_atom_ang": 1.2, "binding_energy_eV": {"r²SCAN": 110.38, "HSE06": 110.45, "PBEsol": 110.08}, "shifts": [{"from": "the substrate's own line", "eV": {"r²SCAN": 3.57, "HSE06": 3.64, "PBEsol": 3.36}, "initial-state_part_in_r²SCAN_eV": 2.48, "final-state_part_in_r²SCAN_eV": 1.09}, {"from": "free SiF4's Si bonded to 4 F", "eV": {"r²SCAN": -1.5, "HSE06": -1.52, "PBEsol": -1.51}, "initial-state_part_in_r²SCAN_eV": 0.61, "final-state_part_in_r²SCAN_eV": -2.11}], "in_r²SCAN": {"bader_charge_without_and_with_the_hole_e": [3.21, 3.4], "species'_gain_of_bader_electrons_with_the_hole": 0.47, "correction_for_the_hole's_images_already_included_eV": 2.03}}, {"line": "F 1s", "atom": "F2", "which_is": "F in F3Si, bonded to Si, and to Si of the surface", "atoms_like_it_with_itself": 1, "bond_lengths_ang": {"Si": [1.68], "surface Si": [1.84]}, "height_over_the_clean_face's_outermost_heavy_atom_ang": 1.1, "binding_energy_eV": {"r²SCAN": 694.78, "HSE06": 694.69, "PBEsol": 694.61}, "shifts": [{"from": "free SiF4's F bonded to Si", "eV": {"r²SCAN": 0.21, "HSE06": 0.14, "PBEsol": 0.09}, "initial-state_part_in_r²SCAN_eV": 2.45, "final-state_part_in_r²SCAN_eV": -2.24}], "in_r²SCAN": {"bader_charge_without_and_with_the_hole_e": [-0.89, -0.1], "species'_gain_of_bader_electrons_with_the_hole": 0.2, "correction_for_the_hole's_images_already_included_eV": 2.0}}, {"line": "F 1s", "atom": "F3", "which_is": "F, bonded to Si of the surface", "atoms_like_it_with_itself": 1, "bond_lengths_ang": {"surface Si": [1.57]}, "height_over_the_clean_face's_outermost_heavy_atom_ang": 1.1, "binding_energy_eV": {"r²SCAN": 691.84, "HSE06": 691.74, "PBEsol": 691.82}, "shifts": [{"from": "free SiF4's F bonded to Si", "eV": {"r²SCAN": -2.73, "HSE06": -2.81, "PBEsol": -2.71}, "initial-state_part_in_r²SCAN_eV": -0.71, "final-state_part_in_r²SCAN_eV": -2.02}], "in_r²SCAN": {"bader_charge_without_and_with_the_hole_e": [-0.84, -0.02], "species'_gain_of_bader_electrons_with_the_hole": 0.17, "correction_for_the_hole's_images_already_included_eV": 1.98}}, {"line": "F 1s", "atom": "F4", "which_is": "F in F3Si, bonded to Si", "atoms_like_it_with_itself": 2, "bond_lengths_ang": {"Si": [1.55]}, "height_over_the_clean_face's_outermost_heavy_atom_ang": 1.6, "binding_energy_eV": {"r²SCAN": 693.2, "HSE06": 693.14, "PBEsol": 693.11}, "shifts": [{"from": "free SiF4's F bonded to Si", "eV": {"r²SCAN": -1.38, "HSE06": -1.41, "PBEsol": -1.41}, "initial-state_part_in_r²SCAN_eV": 0.33, "final-state_part_in_r²SCAN_eV": -1.71}], "in_r²SCAN": {"bader_charge_without_and_with_the_hole_e": [-0.82, -0.01], "species'_gain_of_bader_electrons_with_the_hole": 0.18, "range_of_the_like_atoms'_initial-state_shifts_from_this_one_eV": [0.0, 0.11], "correction_for_the_hole's_images_already_included_eV": 2.1}}, {"line": "Si 2p3/2", "atom": "Si5", "which_is": "surface Si bonded to 3 N, and to F of the species", "atoms_like_it_with_itself": 2, "bond_lengths_ang": {"N": [1.6, 1.73, 1.76], "species F": [1.84]}, "height_over_the_clean_face's_outermost_heavy_atom_ang": -0.4, "binding_energy_eV": {"r²SCAN": 107.67, "HSE06": 107.73, "PBEsol": 107.53}, "shifts": [{"from": "the substrate's own line", "eV": {"r²SCAN": 0.86, "HSE06": 0.91, "PBEsol": 0.81}, "initial-state_part_in_r²SCAN_eV": 0.71, "final-state_part_in_r²SCAN_eV": 0.15}], "in_r²SCAN": {"bader_charge_without_and_with_the_hole_e": [3.05, 2.98], "range_of_the_like_atoms'_initial-state_shifts_from_this_one_eV": [0.0, 0.32], "correction_for_the_hole's_images_already_included_eV": 1.82}}, {"line": "N 1s", "atom": "N6", "which_is": "surface N bonded to 2 Si, and to Si of the species", "atoms_like_it_with_itself": 1, "bond_lengths_ang": {"Si": [1.75, 1.78], "species Si": [1.67]}, "height_over_the_clean_face's_outermost_heavy_atom_ang": -0.2, "binding_energy_eV": {"r²SCAN": 404.18, "HSE06": 404.24, "PBEsol": 404.28}, "shifts": [{"from": "the substrate's own line", "eV": {"r²SCAN": 1.55, "HSE06": 1.58, "PBEsol": 1.47}, "initial-state_part_in_r²SCAN_eV": 1.16, "final-state_part_in_r²SCAN_eV": 0.39}], "in_r²SCAN": {"bader_charge_without_and_with_the_hole_e": [-2.3, -1.71], "correction_for_the_hole's_images_already_included_eV": 1.89}}], "agreement_of_the_functionals": {"shifts_whose_sign_they_agree_on": 6, "shifts_whose_sign_they_disagree_on": 0, "other_shifts_within_0.1_eV_of_zero_in_one_or_more": 1, "their_mean_span": "0.11 eV, or 7% of the shifts' mean size"}, "clean_face's_top_atoms'_binding_energies_in_r²SCAN_eV": ["N bonded to 3 Si, 0.0 Å deep: 404.16", "Si bonded to 3 N, 0.5 Å deep: 107.24", "N bonded to 2 Si, 0.2 Å deep: 401.74", "Si bonded to 4 N, 1.6 Å deep: 106.64", "N bonded to 3 Si, 1.7 Å deep: 402.12", "N bonded to 3 Si, 1.7 Å deep: 402.98"], "structure": {"about": "In Å, with z along the outward normal. The atoms with lines are numbered, and the rest of the species and the slab's nearest atoms follow.", "cell_ang": [[13.158, 0.0, 0.0], [-6.579, 11.395, 0.0], [0.0, 0.0, 20.0]], "atoms": ["Si1 0.00 0.00 0.00", "F2 1.63 -0.35 -0.16", "F3 -0.69 3.06 -0.14", "F4 -0.64 -1.37 0.37", "Si5 2.80 -0.21 -1.57", "N6 -0.45 0.73 -1.43", "F -0.02 0.89 1.27", "Si -1.16 2.33 -1.44", "N 3.63 1.16 -1.45", "N 1.71 -0.33 -2.91", "N 3.70 -1.68 -1.24", "Si -0.01 -0.13 -2.93", "N -2.90 2.09 -1.26", "N -0.70 3.10 -2.89", "Si 2.66 -0.27 -4.39", "Si 4.17 1.91 -2.83", "N -0.70 -1.69 -2.86", "N 1.29 4.57 -1.47", "Si 2.84 -3.12 -1.69", "N -0.45 0.74 -4.36", "Si 5.36 -1.71 -1.70", "N 1.26 -3.10 -1.44", "N -3.04 -0.24 -2.94", "N -2.90 4.91 -1.46", "N -2.92 -2.65 -1.44", "N 3.65 1.14 -4.37", "Si 0.34 4.52 -2.85", "N 3.68 -1.69 -4.36", "Si -3.77 0.69 -1.72", "N 5.81 -0.66 -2.94", "Si -1.16 2.32 -4.37"]}, "run_times": ["the ground state of a slab in VASP, in PBEsol and then r²SCAN and then HSE06, with its answer to a field (128 atoms): 965 s on 16 vCPUs (Intel Xeon).", "a core hole of a slab in VASP, in PBEsol and then r²SCAN and then HSE06, 6 runs (128 atoms): 594 to 930 s each on 16 vCPUs (AMD EPYC, Intel Xeon)."]}